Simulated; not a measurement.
{"step": "SiH2I2* → SiH2I* + I*", "covered_by": "Ir*, 30 in the cell, or 19.1 a nm²", "face": "IrSi(011)", "about": "Part of a network of reactions for the thermal atomic layer deposition of IrSi on itself. The slab was cut from the crystal at rev-vdW-DF2's lattice (a = 5.556, b = 3.295, c = 6.265 Å), and is 7.4 Å thick, with its lowest 50% of atoms held and Si outermost. In rev-vdW-DF2 it had the lowest surface energy, by only 1 to 3%, of 38 endings of 9 low-index faces that aren't polar, each in its smallest cell, at chemical potentials midway between those of the film's equilibria with its two neighbouring solids. In rev-vdW-DF2's tests of this slab with Cl, CO and an adatom, a finer k-mesh than the energies' moved an energy of adsorption by up to 0.03 eV (1.6%), and more held layers by 0.07 eV (4.1%), where the percentages are of those energies' mean size.", "method": "Plane-wave PAW DFT in our DFT code. rev-vdW-DF2 made the structures and vibrations, from starts that learned potentials proposed, and r²SCAN+rVV10, optB88-vdW and RPBE are single points on those structures. optB88-vdW is close kin to rev-vdW-DF2, so their agreement shows little. RPBE has no dispersion, so it binds large fragments too weakly, to the slab and to each other. A star marks what is adsorbed. Energies are electronic, with no zero-point energy unless they say so. PET-MAD ran with D3 dispersion. The slab is Ir48Si48, with its lowest 48 atoms held, in a cell of 1.57 nm² by 27.5 Å, with a dipole correction. Its k-mesh is 2×2 shifted for structures and 2×2 shifted for energies, which are extrapolated from a Gaussian smearing of 0.2 eV. Each energy had a search for lower electronic states. rev-vdW-DF2's also tested for a magnet, and the other methods have spin only where it found one. In a bond or a structure the slab's atoms are marked (s) and the layer's (l), and z is from the slab's highest atom under the layer alone. Atoms count as bonded within 1.22 times the sum of their covalent radii plus 0.1 Å, and hollows of different stacking aren't told apart. Wavenumbers are with the slab held still, so by the reduced mass the stretch of a bond to one of its atoms is too low, by up to about half where that atom is much the lighter. The layer is held still too, so the stretch of a heavy atom's bond to one of its light atoms can be several times too low. The layer serves as the surface. Its atoms stay near their places in the lowest arrangement found in which all touch the slab, and none of the slab's moves by over about 1.8 Å. Each energy is taken against that layer alone. Whatever the equation names is added to the whole layer. Whether such a layer would form, or last at a process's temperature, isn't tested here. Each reactant and product is at its lowest found, in a cell of its own with the whole layer. But SiH2I2* was sought by landing the free molecule, so a lower form may lie behind a barrier. A path may pass through such a form, and the values still count from the given one.", "the_layer_alone_in_rev-vdW-DF2": {"copies_by_their_bonds": {"Ir to 1 Si": 10, "Ir to 1 Ir and 2 Si": 6, "no bond to the slab": 4, "Ir to 1 Ir": 2, "Ir to 1 Ir and 1 Si": 2, "Ir to 2 Ir and 1 Si": 2, "Ir to 4 Ir and 2 Si": 2, "Ir to 4 Ir and 3 Si": 2}, "contacts_of_bonding_length_between_copies": {"Ir–Ir": 92}}, "search": "The learned potential PET-MAD began 18 scans and 40 guesses with the bonds half made, and refined the lowest. DFT tried 2 of its lowest paths, and a lower one may exist. Moves between sites are taken to be faster than the step.", "known_errors": ["Against 15 barriers of small molecules on Ru, Rh, Ir and NiAl, derived from measurements (three are those of functionals that match molecular beams, one of them RPBE), the mean absolute error was 0.41 eV (46% of the mean size) in rev-vdW-DF2, 0.50 (55%) in r²SCAN+rVV10, 0.35 (39%) in optB88-vdW and 0.16 (18%) in RPBE. On average rev-vdW-DF2 put the 7 from the gas 0.56 eV (77%) too low, the 5 splittings on the surface 0.29 eV (31%) too low and the 3 recombinations 0.28 eV (22%) too high. In rev-vdW-DF2, 29 differences between them of over 0.2 eV (0.87 on average) were 58% off, and 86% had the right sign. So rev-vdW-DF2 missed our pass mark (0.2 eV and 25%, with differences under 50% off and 85% right in sign). RPBE met it. Trends between faces are barely tested. No measured case had a halogen, a precursor or a large ligand, or was on Mo or a silicide.", "That check is of clean faces. Among spectators only two values were checked, water's binding among O on Ru and CO's barrier to burning among O on Rh (with 0.44 of a layer, against the measured 0.5), and the mean absolute error was 0.18 eV (20% of the mean size) in rev-vdW-DF2, 0.33 (37%) in r²SCAN+rVV10, 0.18 (21%) in optB88-vdW and 0.27 (30%) in RPBE. These are too few for a pass.", "A lower arrangement may exist. A fragment that is no step's reactant has seldom had such a start.", "Of 161 random states and tops on covered faces, a search twice as long from another seed found one lower by over 0.1 eV for 29 (18%), by 1.12 eV at most, and only a higher one for 25. It found one for 1 of the 2 that had none.", "In 14 random cases with no spin in the narrower cells, VASP's r²SCAN+rVV10 gave the saddles' heights over their two ends within 0.008 eV of this program's on average (1.0% of their mean size), and 0.04 eV at worst."], "outcome": "The top is a saddle that was converged on DFT's forces, with a negative curvature along its mode. DFT relaxations from its two sides gave the structures before and after it. Those could stop at 0.05 eV/Å, so either may be a shelf and no true minimum. The saddle's mode hardly changes the reacting I–Si distance, so it's mainly another motion, such as a turn, a slide or an approach to the slab.", "top_above_the_reactants_eV": {"covered": {"rev-vdW-DF2": 0.3, "r²SCAN+rVV10": 0.42, "optB88-vdW": 0.35, "RPBE": 0.34, "range": "0.12 eV, 34% of their mean size (0.12 eV without RPBE)"}}, "top_above_the_free_molecule_eV": {"covered": {"rev-vdW-DF2": -1.31, "r²SCAN+rVV10": -1.42, "optB88-vdW": -1.26, "RPBE": -0.11, "range": "1.31 eV, 128% of their mean size (0.16 eV without RPBE)", "signs": "agree"}}, "top_above_the_products_eV": {"covered": {"rev-vdW-DF2": 2.21, "r²SCAN+rVV10": 2.46, "optB88-vdW": 2.15, "RPBE": 2.14, "range": "0.32 eV, 14% of their mean size (0.31 eV without RPBE)"}}, "reaction_energy_eV": {"covered": {"rev-vdW-DF2": -1.91, "r²SCAN+rVV10": -2.04, "optB88-vdW": -1.8, "RPBE": -1.8, "range": "0.24 eV, 13% of their mean size (0.24 eV without RPBE)", "signs": "agree"}}, "rates": {"about": "By transition-state theory, at kT/h over the highest in free energy of the top and the two sides, with no tunnelling, diffusion or count of equivalent paths. Where two fragments meet, a constant is per site, and is to be multiplied by both coverages. The adsorbate's atoms vibrate harmonically on a rigid slab, with imaginary modes and those under 50 cm⁻¹ raised to that, which understates the entropy of what is loosely bound. They leave out the layer's own vibrations and the entropy of its arrangements.", "°C": [200, 300, 400], "forward": {"rev-vdW-DF2_zero_point_change_to_the_top_eV": -0.02, "rev-vdW-DF2_prefactor_over_the_top_at_300_°C_per_s": "3.2e+12", "log10_rate_constant_per_s": {"rev-vdW-DF2": [9.5, 10.0, 10.4], "r²SCAN+rVV10": [8.2, 9.0, 9.5], "optB88-vdW": [9.0, 9.6, 10.1], "RPBE": [9.1, 9.7, 10.1], "range": [1.3, 1.0, 0.9], "range_without_RPBE": [1.3, 1.0, 0.9]}}, "backward": {"rev-vdW-DF2_zero_point_change_to_the_top_eV": -0.02, "rev-vdW-DF2_prefactor_over_the_top_at_300_°C_per_s": "3.1e+12", "log10_rate_constant_per_s": {"rev-vdW-DF2": [-10.9, -6.8, -3.9], "r²SCAN+rVV10": [-13.6, -9.0, -5.8], "optB88-vdW": [-10.2, -6.2, -3.4], "RPBE": [-10.1, -6.2, -3.4], "range": [3.5, 2.8, 2.4], "range_without_RPBE": [3.4, 2.8, 2.4]}}, "from_the_gas": {"about": "Of an ideal gas that is trapped at every collision, and then either leaves or takes this step, on 15 sites a nm².", "collisions_per_site_and_s_at_10_Pa": [4800.0, 4400.0, 4000.0], "log10_chance_per_collision": {"rev-vdW-DF2": [0.0, 0.0, 0.0], "r²SCAN+rVV10": [0.0, 0.0, 0.0], "optB88-vdW": [0.0, 0.0, 0.0], "RPBE": [-3.9, -4.0, -4.0], "range": [3.9, 4.0, 4.0], "range_without_RPBE": [0.0, 0.0, 0.0]}}}, "in_rev-vdW-DF2": {"apart": {"SiH2I2*": "I to 1 Ir (×2)", "I*": "I to 3 Ir", "SiH2I*": "Si to 1 Ir; I to 1 Ir"}, "along_the_path": {"before": {"eV_against_the_top_on_the_structures_mesh": -0.13, "parting_I1–Si2_Å": 2.5, "bonded": "I to 1 Ir (×2)"}, "top": {"eV_against_the_top_on_the_structures_mesh": 0.0, "parting_I1–Si2_Å": 2.5, "bonded": "I to 1 Ir; I to 2 Ir"}, "after": {"eV_against_the_top_on_the_structures_mesh": -1.71, "parting_I1–Si2_Å": 3.52, "bonded": "I to 3 Ir; Si to 1 Ir; I to 1 Ir"}}, "at_the_top": {"bonds_to_the_slab_Å": {"I1–Ir(l)": [2.75], "I5–Ir(l)": [2.7, 3.03]}, "own_bonds_Å": {"I1–Si2": 2.5, "Si2–H3": 1.5, "Si2–H4": 1.49, "Si2–I5": 2.58}, "bader_charge_e": 0.38, "bader_charges_e": {"I1": -0.29, "Si2": 2.04, "H3": -0.63, "H4": -0.58, "I5": -0.17}, "work_function_eV": {"the_layer_alone": 5.57, "with_it": 4.68}, "wavenumbers_cm-1": "78i 21 27 51 71 91 105 234 316 404 574 706 826 2047 2125", "structure_Å": "I1 0.00 0.00 5.16; Si2 -2.11 1.34 5.13; H3 -2.48 1.41 6.58; H4 -3.17 0.72 4.28; I5 -1.89 3.87 4.73; Ir(l) -0.14 0.91 2.57; Ir(l) -3.10 4.52 2.41; Ir(l) -0.72 3.46 1.96"}}, "notes": ["SiH2I2* is taken as it lands from the gas, with no full bond from its Si to the slab. A form with one may be much lower, and may be the one in which it lands on another face.", "On the clean face, the saddle's mode hardly changes the reacting Si–I distance, so it's mainly another motion, such as a turn, a slide or an approach to the slab."], "doubts": ["Some of these results are doubtful; see the notes after them."], "notes_on_the_results": {"doubts": ["On PET-MAD 86 of 112 starts of SiH2I2* broke up, so it may split as it lands. Its state is only the lowest that stayed whole.", "I* moves an atom of the slab or the layer by 0.8 Å, so it doesn't simply lie on the face as that was cut.", "SiH2I* moves distant atoms of the slab or the layer by up to 0.77 Å, so its energy may include a change of the face itself.", "In rev-vdW-DF2 3 of 5 starts of SiH2I* didn't stay as they were. The lowest of those became SiH* + H* + I*, 1.09 eV below the given state, which may be short-lived.", "The top moves distant atoms of the slab or the layer by up to 0.46 Å, so its energy may include a change of the face itself."]}, "run_times": ["a search for a fragment's layers with the learned potential PET-MAD (132 atoms): 4,849 s on 16 vCPUs (AMD EPYC).", "anneals by molecular dynamics, and relaxations with a learned potential, and not DFT (126 atoms): 136 s on one shared H100.", "relaxations with a learned potential, and not DFT (126 atoms): 2 s on one shared H100.", "rev-vdW-DF2 relaxation of a slab in our DFT code, 5 runs (126 atoms): 438 to 928 s each on 16 vCPUs (AMD EPYC, Intel Xeon).", "rev-vdW-DF2 single point on a slab in our DFT code, with a search for lower electronic states, 4 runs (126 to 131 atoms): 56 to 2,301 s each on 16 vCPUs (AMD EPYC, Intel Xeon).", "a search for a fragment's poses with the learned potential PET-MAD (131 atoms): 1,801 s on 16 vCPUs (Intel Xeon).", "a search for a step's saddles with the learned potential PET-MAD (131 atoms): 4,033 s on 16 vCPUs (AMD EPYC).", "rev-vdW-DF2 search for a saddle and its ends in our DFT code, with the learned potential PET-MAD choosing the steps, 2 runs (131 atoms): 10,535 to 15,195 s each on 16 vCPUs (Intel Xeon).", "r²SCAN+rVV10 single point on a slab in our DFT code, with a search for lower electronic states, 2 runs (126 to 131 atoms): 240 to 1,652 s each on 16 vCPUs (AMD EPYC, Intel Xeon).", "optB88-vdW single point on a slab in our DFT code, with a search for lower electronic states, 2 runs (126 to 131 atoms): 52 to 109 s each on 16 vCPUs (AMD EPYC, Intel Xeon).", "RPBE single point on a slab in our DFT code, with a search for lower electronic states, 2 runs (126 to 131 atoms): 150 to 190 s each on 16 vCPUs (Intel Xeon).", "rev-vdW-DF2 relaxation of a held top in our DFT code, with the learned potential PET-MAD choosing the steps (131 atoms): 432 s on 16 vCPUs (Intel Xeon).", "rev-vdW-DF2 force constants of an adsorbate by finite differences in our DFT code (131 atoms): 1,393 s on 16 vCPUs (Intel Xeon)."]}